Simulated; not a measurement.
{"guest": "Zn", "face": "NiSi(111)", "about": "Zn in place of Ni, from the face inwards. That bears on whether it gathers at the face of a growing film of NiSi, or is buried in it. The face was cut from the crystal with a = 5.16, b = 3.36, c = 5.60 Å, with Ni and Si outermost.", "method": "Plane-wave PAW DFT in VASP 6.6.1, with its usual datasets at 450 eV. rev-vdW-DF2 made the structures, from the proposals of the learned potential PET-MAD. RPBE, BEEF-vdW and r²SCAN+rVV10 are single points on those, with all lengths scaled to each one's own lattice. The face is an ideal one, in a small cell with no other defect, and energies are electronic unless they say otherwise. The slab is Ni36Si40, 10.7 Å thick with its lowest 26 atoms held, in a cell of 0.77 nm² by 24.3 Å. Its k-mesh is 2×3 shifted for structures and 4×5 shifted for energies, which are extrapolated from a Gaussian smearing of 0.2 eV, and have a dipole correction. The slab's runs have no spin, and each state was tested for a magnet from one start in rev-vdW-DF2. As the clean slab relaxed, an atom moved by 0.33 Å from the ideal cut. Against rev-vdW-DF2's, lengths are +1.0% in RPBE, +0.5% in BEEF-vdW, -0.8% in r²SCAN+rVV10. The guest is counted from solid Zn, and the atom that it replaces from ferromagnetic solid Ni, which needn't be in equilibrium with this compound.", "search": "One Ni atom was replaced in each of 4 of its planes. At each site, PET-MAD relaxed 32 starts up to 1.5 Å off the site, and DFT the lowest one or two that stayed within 2.4 Å of it and left the other atoms on theirs. Any structure in which whole planes of the film had slid was set aside, even if lower, since these values are for the unfaulted film. The guest may be lower between the atoms, on top of the face, or where a neighbour has filled the site, none of which is sought here, and nor is any barrier.", "known_errors": ["Our check against measurements, mostly quoted ones, had only lone atoms in pure metals, with no halogen and only two on a lattice site. It added the interstitials' zero-point energies. For the deepest H's energy against the enthalpy of solution in the bulk, in 14 cases (H), rev-vdW-DF2 was off by a mean 0.11 eV (24% of their mean size), and by 21% in the changes between them, which met our mark. The first figure is 42% in RPBE, 52% in BEEF-vdW and 23% in r²SCAN+rVV10. For the face's state against the deepest, beside the enthalpy of segregation, in 15 cases (C, S, Si and H), rev-vdW-DF2 was off by a mean 0.29 eV (23% of their mean size), and by 56% in the changes between them, which missed our mark. The first figure is 25% in RPBE, 25% in BEEF-vdW and 30% in r²SCAN+rVV10. Those on a lattice site were off by 0.70 eV (50%) and 0.75 eV (79%), against measurements that we had marked beforehand as weak.", "In random samples, the differences between a case's states and tops moved by a mean 0.01 eV (1% of their mean size) and at most 0.10 eV, in 174 cases, with two more k-points each way in rev-vdW-DF2. Lone atoms' formation energies then moved by a mean 0.01 eV (1% of their mean size) and at most 0.14 eV, in 171 cases. The Bader charges' grid wasn't tested.", "Our DFT code, a second code with its own datasets, differed on the energies between states and tops by a mean 0.02 eV (1% of their mean size) and at most 0.14 eV, in 122 cases, and in r²SCAN+rVV10 by a mean 0.02 eV (1% of their mean size) and at most 0.15 eV, in 122 cases. It didn't repeat the formation energies.", "On lattice sites, a larger slab moved those differences in rev-vdW-DF2 by a mean 0.11 eV (13% of their mean size) and at most 0.53 eV, in 18 cases, and the formation energies by a mean 0.09 eV (5% of their mean size) and at most 0.59 eV, in 20 cases.", "Between the atoms, a larger slab moved those differences in rev-vdW-DF2 by a mean 0.08 eV (4% of their mean size) and at most 0.37 eV, in 9 cases, and the formation energies by a mean 0.05 eV (4% of their mean size) and at most 0.20 eV, in 9 cases.", "With three times the starts, on the same potential, 1 of 119 states and 1 of 15 tops were new or over 0.05 eV lower."], "sites": [{"site_under_the_outermost_atoms_Å": 0.3, "the_guest_lies": "beside or over the vacancy, rather than in it", "formation_energy_eV": {"rev-vdW-DF2": 0.92, "RPBE": 0.87, "BEEF-vdW": 0.83, "r²SCAN+rVV10": 0.96, "range": "0.13 eV, 15% of their mean size", "signs": "agree"}, "energy_over_that_at_4.0_Å_eV": {"rev-vdW-DF2": -1.1, "RPBE": -1.12, "BEEF-vdW": -1.19, "r²SCAN+rVV10": -1.14, "range": "0.09 eV, 8% of their mean size", "signs": "agree"}, "in_rev-vdW-DF2": {"move_off_the_site_Å": 0.81, "height_over_the_clean_face's_outermost_atoms_Å": 0.46, "nearest_neighbours_Å": {"Si": [2.42, 2.48, 2.53, 2.75, 2.87], "Ni": [2.67]}, "bader_charge_e": 0.14, "largest_move_of_a_film_atom_Å": 0.38, "it_and_its_neighbours_Å": "Zn 0.00 0.00 0.46; Si -2.28 -0.51 -0.20; Si 2.41 -0.11 -0.12; Si 0.54 2.37 -0.26; Ni -1.84 1.68 -0.52; Si 1.18 -2.24 -0.62; Si 0.64 -0.18 -2.33"}}, {"site_under_the_outermost_atoms_Å": 0.5, "the_guest_lies": "in the site", "formation_energy_eV": {"rev-vdW-DF2": 0.68, "RPBE": 0.66, "BEEF-vdW": 0.64, "r²SCAN+rVV10": 0.67, "range": "0.04 eV, 6% of their mean size", "signs": "agree"}, "energy_over_that_at_4.0_Å_eV": {"rev-vdW-DF2": -1.33, "RPBE": -1.33, "BEEF-vdW": -1.37, "r²SCAN+rVV10": -1.42, "range": "0.09 eV, 7% of their mean size", "signs": "agree"}, "in_rev-vdW-DF2": {"move_off_the_site_Å": 0.38, "height_over_the_clean_face's_outermost_atoms_Å": -0.27, "nearest_neighbours_Å": {"Si": [2.5, 2.64, 2.65, 2.72, 2.93], "Ni": [2.51, 2.72, 2.87]}, "bader_charge_e": 0.21, "largest_move_of_a_film_atom_Å": 1.12, "it_and_its_neighbours_Å": "Zn 0.00 0.00 -0.27; Si -2.46 0.32 -0.54; Ni 2.16 -1.28 -0.30; Si 2.43 1.01 -0.19; Si 0.14 0.86 -2.77; Ni 0.17 -1.44 -2.57; Si -0.92 2.50 0.29; Ni 0.96 2.50 -1.31; Si 0.55 -2.88 -0.12"}}, {"site_under_the_outermost_atoms_Å": 1.7, "the_guest_lies": "in the site", "formation_energy_eV": {"rev-vdW-DF2": 1.68, "RPBE": 1.69, "BEEF-vdW": 1.69, "r²SCAN+rVV10": 1.74, "range": "0.06 eV, 4% of their mean size", "signs": "agree"}, "energy_over_that_at_4.0_Å_eV": {"rev-vdW-DF2": -0.34, "RPBE": -0.29, "BEEF-vdW": -0.32, "r²SCAN+rVV10": -0.35, "range": "0.06 eV, 18% of their mean size", "signs": "agree"}, "in_rev-vdW-DF2": {"move_off_the_site_Å": 0.19, "height_over_the_clean_face's_outermost_atoms_Å": -1.57, "nearest_neighbours_Å": {"Si": [2.38, 2.51, 2.52, 2.54, 2.56, 2.58], "Ni": [2.55, 2.63, 2.69, 2.79]}, "bader_charge_e": 0.06, "largest_move_of_a_film_atom_Å": 0.37, "it_and_its_neighbours_Å": "Zn 0.00 0.00 -1.57; Si 1.70 0.19 -3.23; Si 0.31 -1.58 0.36; Si -1.46 1.64 -2.81; Si -1.81 1.07 -0.14; Ni 2.21 -1.27 -1.37; Si -1.75 -1.62 -2.51; Si 0.59 2.01 -0.06; Ni -1.94 -1.24 -0.30; Ni 0.83 2.35 -2.58; Ni 0.02 -1.42 -3.97"}}, {"site_under_the_outermost_atoms_Å": 4.0, "the_guest_lies": "in the site", "formation_energy_eV": {"rev-vdW-DF2": 2.01, "RPBE": 1.99, "BEEF-vdW": 2.01, "r²SCAN+rVV10": 2.09, "range": "0.10 eV, 5% of their mean size", "signs": "agree"}, "in_rev-vdW-DF2": {"move_off_the_site_Å": 0.1, "height_over_the_clean_face's_outermost_atoms_Å": -3.9, "nearest_neighbours_Å": {"Si": [2.4, 2.47, 2.48, 2.48, 2.5, 2.56], "Ni": [2.61, 2.64, 2.68, 2.68]}, "bader_charge_e": 0.06, "largest_move_of_a_film_atom_Å": 0.17, "it_and_its_neighbours_Å": "Zn 0.00 0.00 -3.90; Si -1.78 -0.21 -2.31; Si -0.64 1.47 -5.78; Si -0.89 -1.82 -5.34; Si 1.39 -1.64 -2.66; Si 1.71 1.63 -3.08; Si 1.78 -1.05 -5.42; Ni 1.69 1.25 -5.44; Ni -2.28 1.29 -4.16; Ni -0.91 -2.34 -2.99; Ni -0.08 1.45 -1.65"}}], "doubts": ["Some of these results are doubtful; see the notes after them."], "notes_on_the_results": {"doubts": ["The state at 1.7 Å isn't the lowest that was found. A structure with the guest over 2.4 Å from the site lies 0.38 eV lower, in rev-vdW-DF2 on the structures' mesh, and such structures weren't sought for themselves."]}, "run_times": ["a search with the learned potential PET-MAD, 5 runs (76 atoms): 48 to 84 s each on 16 vCPUs (AMD EPYC).", "rev-vdW-DF2 single point on a slab in our DFT code, 5 runs (76 atoms): 72 to 141 s each on 16 vCPUs (Intel Xeon).", "r²SCAN+rVV10 single point on a slab in our DFT code, 5 runs (76 atoms): 147 to 269 s each on 16 vCPUs (Intel Xeon)."]}